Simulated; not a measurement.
{"formula": "Rh5IrIn6", "space_group": "P2/m", "property": "electric field gradients and quadrupole couplings", "method": {"name": "r²SCAN", "program": "dft", "known_error": "These runs use's own PAW data, which differ from the ground state's."}, "notes": ["The gradients are for atoms at rest. Vzz is the tensor's principal value of largest size. A coupling is the size of eQVzz/h, for the isotope's tabulated quadrupole moment Q (Stone, IAEA, INDC(NDS)-0833, 2021). A site's number counts its element's sites in the structure's order.", "Spin–orbit coupling is left out, which can move the gradients at and beside Ir and In. In our tests it moved some heavy elements' by next to nothing, and Bi's in Bi₂Se₃ by over half."], "caution": "Some of these results are doubtful; see the notes after them.", "values": {"sites": {"Rh1": {"Vzz_1e21_V_per_m2": 0.97, "asymmetry": 0.09}, "Rh2": {"Vzz_1e21_V_per_m2": 1.72, "asymmetry": 0.17}, "Rh3": {"Vzz_1e21_V_per_m2": 1.46, "asymmetry": 0.16}, "Ir": {"Vzz_1e21_V_per_m2": 6.22, "asymmetry": 0.24, "Vzz_axis": "at 50° to its shortest bond (to In)", "isotope": "191Ir", "quadrupole_coupling_size_MHz": 123, "highest_NQR_line_MHz": 62.0}, "In1": {"Vzz_1e21_V_per_m2": -2.52, "asymmetry": 0.28, "isotope": "115In", "quadrupole_coupling_size_MHz": 47.0, "highest_NQR_line_MHz": 7.79}, "In2": {"Vzz_1e21_V_per_m2": -2.4, "asymmetry": 0.31, "isotope": "115In", "quadrupole_coupling_size_MHz": 44.7, "highest_NQR_line_MHz": 7.4}}}, "structure": {"cell": {"a": 4.59, "b": 6.278, "c": 7.115, "beta": 105.05}, "sites": [["Rh", "1a", 0, 0, 0], ["Rh", "2m", 0.3327, 0, 0.6663], ["Rh", "2n", 0.3317, 0.5, 0.6666], ["Ir", "1b", 0, 0.5, 0], ["In", "2j", 0.5, 0.2488, 0], ["In", "4o", 0.1681, 0.2496, 0.3344]], "relaxed_in": "r²SCAN", "starting_structure": "a calculated one from the Alexandria database"}, "ground_state": {"method": "r²SCAN", "program": "dft", "energy_above_hull_meV_per_atom": 11, "magnetic_order": "none"}, "notes_on_the_results": {"notes": ["At Ir, a coarser mesh of k-points changes the gradient by 6%.", "By Löwdin's projections in the DFT code, Ir's d orbitals hold 8.27 electrons, and dxy + dx²−y² − (dxz + dyz)/2 − dz² is −0.03, with z along the axis of Vzz. These counts move charge from anions to cations, so they compare only between sites with like neighbours, and to about 0.03 electron. A positive imbalance makes Vzz more positive, but uneven p orbitals, which aren't counted, often outweigh it.", "The gradient at Ir is less sure than the known error says.", "At Rh1, Rh2, Rh3, In1 and In2, a coarser mesh of k-points may change the gradient by up to a quarter, or by 0.04 × 10²¹ V/m² where it is small."]}, "run_times": {"this_property": ["r²SCAN single point with electric field gradients (12 atoms, 980 k-points): 62 s on 16 vCPUs (Intel Xeon).", "r²SCAN single point with electric field gradients on a coarser k-mesh as a check (12 atoms, 440 k-points): 83 s on 4 vCPUs (Intel Xeon).", "r²SCAN single point (12 atoms, 440 k-points): 22 s on 16 vCPUs (AMD EPYC).", "Together these used 28 vCPU-minutes."]}}